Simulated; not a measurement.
{"formula": "Sr2TiO4", "space_group": "I4/mmm", "property": "a calculation that gave no result", "of": "the paramagnet's gap, local moments and mass enhancement, from its d electrons' repulsion", "method": {"name": "DFT+DMFT, starting from the crystal as relaxed in r²SCAN", "program": "Quantum ESPRESSO 7.5", "settings": {"double_counting": "following", "kelvin": 600, "anion_u": true}, "in_general": "Dynamical mean-field theory solves open d shells' density–density repulsion by quantum Monte Carlo, without magnetic order, spin–orbit coupling or correlations between atoms. It starts from DFT, with a fixed U lowering anions' p levels. U is from linear response (±0.5 eV), and J 70% of the atom's. Gaps are mostly within 1 eV of measurement (Fe₂O₃'s is nearly doubled), γ within about threefold. Some Mott insulators stay metallic. Its bands are r²SCAN's, or PBEsol's if that loop fails, lets a d count run away or loses a high spin. In our tests its gaps on r²SCAN's and PBEsol's bands differed by up to about 0.8 eV, either way. On r²SCAN's its γ was lower in 9 of 10 metals, typically by 15%, and so further below measurement in 8. On r²SCAN's bands over a third of the high-spin oxides of Mn, Fe and Co didn't settle, and so got no values. On PBEsol's, the fluoride MnF₂'s gap is 2 to 4 eV too narrow. Quantum ESPRESSO gives the bands and U. TRIQS gives the orbitals and lattice sums, and w2dynamics the Monte Carlo, which TRIQS repeats. Our own scripts run the loop, fit the self-energy, and derive gaps, masses and γ."}, "notes": ["Its times may leave out other runs that it had begun."], "structure": {"cell": {"a": 3.889, "c": 12.586}, "sites": [["Sr", "4e", 0, 0, 0.3547], ["Ti", "2a", 0, 0, 0], ["O", "4c", 0, 0.5, 0], ["O", "4e", 0, 0, 0.1578]], "relaxed_in": "r²SCAN", "starting_structure": "a measured one from the Crystallography Open Database"}, "notes_on_the_results": {"notes": ["In PBEsol without spin, the d shell of Ti has under 0.25 states in the nearest 1.5 eV of the filled bands or of the empty ones. That is this method's cut-off, so it finds no open shell to correlate."]}, "run_times": {"this_calculation": ["Quantum ESPRESSO, PBEsol ground state with its orbital projections (7 atoms): 8 s on 16 vCPUs (AMD EPYC)."]}}